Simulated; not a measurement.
{"material": "amorphous SiO₂/largely crystalline HfO₂ with an oxide layer of 75% Ce and 25% Ga", "family": "dipole layers between amorphous silica and largely crystalline hafnia", "design": {"dopant": "Ce", "codopant": "Ga", "share": 25}, "added_cations_1e14_per_cm2": {"Ce": 5.44, "Ga": 1.81}, "method": "Learned potentials made this structure. NEP89 quenched the two films, and PET-MAD relaxed them, and then, with every mass set to 25 u, melted the middle of the stack at 5000 K, held it at 3200 K for 4.5 ps, cooled it to 1400 K in 9 ps and then to 100 K, and relaxed it. r²SCAN at 500 eV (PAW, Γ point, dipole correction) then relaxed it for up to 12 steps, towards 0.12 eV/Å. Atoms tagged 0 stayed where the potentials put them, and those tagged 2 moved as one body. The undoped stacks' and crystalline oxides' values were calculated beforehand in the DFT code, with the same PAW files. A threshold shift is the vacuum step of a blank, which is the same stack with a layer of HfO₂, less this stack's.", "check_against_measurements": "This method missed its check: for six elements, differences between mean shifts were 0.32 V off, where 0.25 was allowed and predicting no change gives 0.44. That supports a large change's direction, and not its size. The other quantities are unchecked. No measured shift was compared for Ce. No measured shift was compared for Ga.", "limits": "There is no silicon channel, gate metal or fixed charge, and the layer was put at the interface by hand. The potentials have no explicit long-range electrostatics. PET-MAD's energies favour large dipoles more than r²SCAN's do, so it probably exaggerates differences between layers. The slab's free faces can set its gap. The melt's height is fixed by an assumed volume for each oxide, which the added thickness mostly repeats.", "note": "This is one small glass. Its step scatters from glass to glass by 0.6 to 1.2 V, depending on the layer, so only the mean of many is a prediction. A state's shares are as the DFT code divides it among the atoms, and another division would give other shares.", "zero_of_the_shifts": "The blank only adds HfO₂ to HfO₂, which should shift nothing, yet its vacuum step lies 0.26 ± 0.05 V from that of the stack with no layer, for an unknown cause. So the zero of these shifts is unsure by about that much, and those from the blank were mostly more negative than the measured ones.", "threshold_shift_of_all_cells_V": {"mean": -0.463, "standard_error": 0.065, "cells": 123, "mean_from_the_stack_with_no_layer": -0.201}, "r2SCAN": {"vacuum_step_hafnia_less_silica_eV": -0.935, "slab_gap_eV": 0.688, "highest_filled_state_shares": {"O": 0.93, "Si": 0.0, "Hf": 0.06, "Ce": 0.01, "Ga": 0.0}, "lowest_empty_state_shares": {"O": 0.03, "Si": 0.0, "Hf": 0.0, "Ce": 0.97, "Ga": 0.0}, "threshold_shift_V": -0.565, "largest_force_left_eV_per_angstrom": 0.072, "dopants": {"Ce": {"effective_coordination_number": 4.79, "oxygen_bond_angstrom": 2.224, "share_of_its_oxygens_on_Si": 0.36, "share_of_its_oxygens_on_Hf": 0.68}, "Ga": {"effective_coordination_number": 3.94, "oxygen_bond_angstrom": 1.85, "share_of_its_oxygens_on_Si": 0.43, "share_of_its_oxygens_on_Hf": 0.43}}, "Si_O_Si_bridges": 41, "oxygens_on_one_Si": 14, "O_O_bonds": 0}, "structure_from_the_learned_potentials": {"cell_angstrom": [10.5, 10.5, 29.0], "elements": "O Si O O O O Si O O O Si O O O Si O O Si O Si O Si O O O Si O Si Si O Si Si O O O O Si O O O O O Si O O O O O Si Si Si Si O O O O O O O O Si O O Si Si Si O O Si O Si O O Hf O Hf Hf Hf Hf O Hf O Hf Hf O O Hf O Hf O Hf O Hf O O Hf O O O Hf O Hf O O O O O O O O O O Hf O O O O O O O O O O O Hf Hf Hf O Hf O O Hf O O O O Hf O Hf O Hf O O O O O O O O O Ce O O Ce O Ga Ga Ce O Ce O Ce O Ce O O O", "tags": "01010000100110100100010101110100001000111101111011010101101111101001001111221122122112121211222211111221222112212122211112221221111212111222212111111111111111111111111", "positions_angstrom": [[2.121, 7.28, 5.05], [6.843, 9.032, 9.603], [10.264, 1.556, 7.785], [1.599, 9.902, 14.7], [2.691, 8.242, 7.539], [8.355, 8.876, 6.604], [4.831, 10.38, 5.934], [0.05, 10.174, 5.824], [3.519, 2.46, 11.385], [6.27, 8.581, 8.172], [0.687, 0.964, 6.561], [5.02, 6.797, 10.906], [1.528, 2.484, 9.626], [10.127, 7.461, 5.421], [2.026, 6.142, 10.675], [0.096, 8.623, 7.837], [5.405, 4.219, 6.2], [4.774, 5.489, 9.929], [1.073, 3.748, 7.39], [0.381, 2.865, 8.544], [3.674, 9.359, 5.355], [9.945, 4.467, 10.828], [3.021, 3.514, 5.527], [9.828, 8.39, 11.308], [0.8, 4.905, 5.066], [8.578, 7.694, 14.078], [7.617, 7.73, 10.13], [5.08, 2.888, 11.524], [0.868, 6.426, 5.634], [5.404, 4.179, 10.613], [1.425, 3.586, 5.814], [3.498, 0.993, 8.156], [4.831, 1.484, 5.459], [4.603, 10.494, 7.526], [7.69, 10.464, 9.52], [6.742, 6.724, 6.442], [9.913, 8.779, 6.374], [4.023, 2.496, 7.758], [3.242, 0.599, 9.692], [2.653, 6.891, 11.968], [8.228, 0.43, 12.057], [6.139, 1.766, 11.085], [6.857, 8.356, 6.686], [3.16, 5.345, 9.846], [2.761, 4.225, 13.538], [9.799, 3.679, 9.415], [5.96, 7.27, 15.978], [1.055, 6.288, 7.252], [4.34, 4.387, 13.872], [8.696, 7.23, 11.203], [1.317, 7.613, 8.142], [0.959, 0.776, 15.296], [0.813, 2.128, 5.411], [1.372, 0.95, 11.771], [2.126, 0.716, 7.304], [5.241, 3.278, 13.08], [4.378, 8.409, 13.205], [6.137, 9.443, 5.69], [9.693, 3.56, 12.129], [1.378, 7.257, 9.702], [4.243, 7.033, 12.35], [10.147, 1.084, 14.335], [4.758, 5.861, 13.331], [5.452, 5.758, 6.813], [7.026, 0.431, 10.979], [3.242, 7.932, 6.022], [4.287, 6.706, 6.206], [5.984, 9.622, 10.896], [4.372, 2.923, 6.215], [5.309, 5.519, 8.42], [2.368, 1.577, 10.669], [10.077, 8.328, 14.012], [3.785, 10.042, 20.243], [9.074, 4.795, 16.486], [2.593, 3.351, 21.929], [4.343, 4.765, 22.415], [6.097, 3.638, 16.737], [9.587, 3.052, 19.827], [4.343, 10.012, 22.428], [6.097, 5.877, 22.135], [6.147, 5.351, 19.42], [9.592, 3.347, 21.933], [0.843, 4.762, 22.415], [2.684, 1.361, 19.966], [6.484, 7.234, 18.849], [2.593, 0.625, 22.132], [9.681, 6.822, 19.908], [4.342, 8.638, 23.9], [10.247, 10.179, 18.588], [7.839, 3.39, 23.888], [4.825, 0.079, 17.457], [0.522, 4.652, 20.308], [9.594, 2.096, 23.517], [2.592, 8.599, 21.945], [4.34, 3.393, 23.886], [0.844, 10.011, 22.428], [6.012, 0.327, 18.975], [3.144, 1.107, 17.981], [4.331, 2.043, 20.638], [2.575, 8.632, 19.538], [2.555, 7.478, 15.416], [7.845, 4.763, 22.418], [0.843, 6.197, 23.946], [8.113, 5.121, 20.227], [4.344, 0.954, 23.945], [6.09, 3.353, 21.931], [6.091, 8.6, 21.945], [8.681, 0.969, 18.075], [3.843, 8.831, 17.746], [0.844, 0.953, 23.947], [0.846, 3.391, 23.886], [7.303, 5.351, 17.297], [2.593, 7.344, 23.524], [1.056, 10.0, 20.236], [7.849, 6.197, 23.949], [9.593, 0.62, 22.137], [6.095, 0.625, 22.135], [3.567, 6.926, 19.268], [7.582, 8.986, 14.209], [8.148, 1.884, 20.492], [1.106, 7.085, 20.018], [9.594, 5.875, 22.131], [9.591, 8.596, 21.944], [4.343, 6.198, 23.944], [6.207, 1.872, 20.1], [7.842, 10.01, 22.43], [6.094, 2.101, 23.516], [7.935, 3.243, 15.879], [2.444, 5.295, 19.642], [6.452, 3.342, 18.772], [9.347, 9.135, 16.743], [2.594, 2.101, 23.514], [8.676, 6.742, 15.417], [2.592, 5.877, 22.13], [2.034, 5.385, 17.628], [5.938, 1.632, 16.508], [7.644, 7.648, 17.327], [7.844, 0.952, 23.95], [9.595, 7.343, 23.524], [0.843, 8.638, 23.9], [6.095, 7.346, 23.526], [4.41, 4.889, 20.389], [7.838, 8.637, 23.902], [0.524, 1.751, 19.409], [9.551, 6.509, 17.849], [1.916, 2.083, 15.149], [9.079, 5.788, 10.613], [9.047, 8.617, 19.285], [9.93, 3.706, 17.9], [6.764, 9.535, 16.749], [8.115, 0.792, 16.22], [4.539, 9.949, 15.324], [1.203, 8.855, 17.906], [1.591, 3.111, 17.287], [0.456, 0.824, 16.826], [3.193, 8.982, 14.547], [5.978, 8.857, 15.046], [4.045, 6.746, 17.035], [0.967, 5.025, 11.175], [0.469, 7.803, 16.188], [8.166, 6.911, 12.723], [10.154, 10.118, 12.494], [4.676, 4.277, 15.429], [0.86, 3.382, 13.53], [2.566, 3.326, 19.07], [4.855, 4.991, 17.842], [0.22, 4.401, 15.294]]}, "structure_after_r2SCAN": {"cell_angstrom": [10.5, 10.5, 29.0], "elements": "O Si O O O O Si O O O Si O O O Si O O Si O Si O Si O O O Si O Si Si O Si Si O O O O Si O O O O O Si O O O O O Si Si Si Si O O O O O O O O Si O O Si Si Si O O Si O Si O O Hf O Hf Hf Hf Hf O Hf O Hf Hf O O Hf O Hf O Hf O Hf O O Hf O O O Hf O Hf O O O O O O O O O O Hf O O O O O O O O O O O Hf Hf Hf O Hf O O Hf O O O O Hf O Hf O Hf O O O O O O O O O Ce O O Ce O Ga Ga Ce O Ce O Ce O Ce O O O", "tags": "01010000100110100100010101110100001000111101111011010101101111101001001111221122122112121211222211111221222112212122211112221221111212111222212111111111111111111111111", "positions_angstrom": [[2.121, 7.28, 5.05], [6.851, 9.075, 9.585], [10.264, 1.556, 7.785], [1.634, 10.071, 14.428], [2.691, 8.242, 7.539], [8.355, 8.876, 6.604], [4.831, 10.38, 5.934], [0.05, 10.174, 5.824], [3.548, 2.519, 11.362], [6.27, 8.581, 8.172], [0.687, 0.964, 6.561], [5.007, 6.834, 10.878], [1.533, 2.519, 9.626], [10.127, 7.461, 5.421], [2.038, 6.119, 10.666], [0.096, 8.623, 7.837], [5.405, 4.219, 6.2], [4.783, 5.505, 9.928], [1.073, 3.748, 7.39], [0.381, 2.865, 8.544], [3.674, 9.359, 5.355], [9.927, 4.503, 10.783], [3.021, 3.514, 5.527], [9.888, 8.452, 11.293], [0.8, 4.905, 5.066], [8.545, 7.74, 14.045], [7.662, 7.803, 10.123], [5.109, 2.932, 11.532], [0.868, 6.426, 5.634], [5.449, 4.226, 10.635], [1.425, 3.586, 5.814], [3.498, 0.993, 8.156], [4.831, 1.484, 5.459], [4.603, 10.494, 7.526], [7.678, 10.518, 9.493], [6.742, 6.724, 6.442], [9.913, 8.779, 6.374], [4.023, 2.496, 7.758], [3.244, 0.619, 9.697], [2.65, 6.862, 11.966], [8.236, 0.426, 12.038], [6.162, 1.801, 11.102], [6.857, 8.356, 6.686], [3.172, 5.316, 9.855], [2.786, 4.311, 13.538], [9.787, 3.692, 9.386], [5.934, 7.248, 16.027], [1.055, 6.288, 7.252], [4.366, 4.443, 13.865], [8.76, 7.291, 11.165], [1.317, 7.613, 8.142], [0.967, 0.857, 15.176], [0.813, 2.128, 5.411], [1.39, 1.014, 11.756], [2.126, 0.716, 7.304], [5.254, 3.312, 13.097], [4.347, 8.446, 13.162], [6.137, 9.443, 5.69], [9.633, 3.616, 12.087], [1.386, 7.233, 9.696], [4.239, 7.064, 12.326], [10.1, 1.136, 14.299], [4.798, 5.915, 13.321], [5.452, 5.758, 6.813], [7.028, 0.46, 10.965], [3.242, 7.932, 6.022], [4.287, 6.706, 6.206], [5.986, 9.657, 10.874], [4.372, 2.923, 6.215], [5.309, 5.519, 8.42], [2.398, 1.63, 10.66], [10.019, 8.446, 14.014], [3.946, 9.962, 20.141], [9.134, 4.82, 16.478], [2.779, 3.234, 21.876], [4.53, 4.649, 22.362], [6.141, 3.659, 16.731], [9.689, 3.079, 19.774], [4.529, 9.896, 22.376], [6.284, 5.761, 22.082], [6.323, 5.322, 19.401], [9.778, 3.231, 21.88], [1.029, 4.646, 22.362], [2.841, 1.317, 20.004], [6.84, 7.212, 19.012], [2.779, 0.509, 22.08], [9.795, 6.89, 19.905], [4.528, 8.522, 23.847], [10.387, 10.224, 18.558], [8.025, 3.273, 23.835], [4.866, 0.022, 17.472], [0.727, 4.544, 20.263], [9.78, 1.98, 23.464], [2.779, 8.482, 21.892], [4.526, 3.277, 23.833], [1.03, 9.894, 22.376], [6.174, 0.306, 18.885], [3.192, 1.056, 17.969], [4.524, 1.916, 20.636], [2.695, 8.589, 19.454], [2.48, 7.587, 15.358], [8.031, 4.646, 22.366], [1.029, 6.08, 23.893], [8.312, 4.957, 20.166], [4.53, 0.838, 23.892], [6.277, 3.236, 21.878], [6.277, 8.484, 21.892], [8.842, 1.036, 17.986], [3.918, 8.763, 17.666], [1.03, 0.836, 23.894], [1.032, 3.275, 23.833], [7.367, 5.38, 17.281], [2.78, 7.227, 23.471], [1.241, 10.02, 20.183], [8.035, 6.08, 23.896], [9.779, 0.503, 22.084], [6.282, 0.509, 22.082], [3.663, 6.865, 19.165], [7.475, 8.956, 14.128], [8.34, 1.805, 20.423], [1.214, 7.04, 19.963], [9.781, 5.759, 22.078], [9.778, 8.48, 21.891], [4.53, 6.082, 23.891], [6.392, 1.808, 20.06], [8.028, 9.894, 22.378], [6.28, 1.984, 23.463], [7.984, 3.249, 15.892], [2.619, 5.222, 19.628], [6.577, 3.3, 18.729], [9.343, 9.15, 16.752], [2.78, 1.985, 23.462], [8.638, 6.804, 15.39], [2.778, 5.761, 22.077], [2.164, 5.25, 17.59], [5.941, 1.65, 16.486], [7.671, 7.644, 17.31], [8.03, 0.835, 23.897], [9.781, 7.227, 23.471], [1.03, 8.522, 23.847], [6.281, 7.23, 23.473], [4.581, 4.85, 20.346], [8.025, 8.521, 23.849], [0.669, 1.767, 19.286], [9.62, 6.554, 17.81], [1.838, 2.229, 15.099], [9.148, 5.868, 10.529], [9.257, 8.715, 19.33], [10.065, 3.706, 17.805], [6.763, 9.516, 16.704], [8.069, 0.825, 16.211], [4.534, 9.977, 15.307], [1.28, 8.83, 17.849], [1.712, 2.966, 17.37], [0.607, 0.73, 16.729], [3.177, 9.068, 14.483], [5.934, 8.823, 15.06], [3.975, 6.633, 16.912], [0.967, 5.004, 11.17], [0.42, 7.858, 16.149], [8.252, 6.925, 12.678], [10.196, 10.192, 12.475], [4.695, 4.349, 15.432], [0.824, 3.58, 13.484], [2.801, 3.256, 19.078], [4.989, 5.023, 17.843], [0.107, 4.724, 15.07]]}, "run_times": ["melt and quench of 2 cells with the learned potential PET-MAD, 64 runs (167 atoms): 2,063 to 5,001 s each on 4 vCPUs (AMD EPYC, Intel Xeon).", "r²SCAN relaxation, 128 runs (167 atoms): 434 to 13,799 s each on 16 vCPUs (AMD EPYC, Intel Xeon).", "HSE06 single point, 4 runs (167 atoms): 563 to 1,136 s each on 16 vCPUs (AMD EPYC, Intel Xeon)."]}